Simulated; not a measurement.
{"formula": "Ca2P2S6", "space_group": "P2_1/c", "property": "point defect", "of": {"defect": "F on S's site", "site": ["S", "4e", 0.0797, 0.1937, 0.9324]}, "method": {"name": "HSE06 supercell at one k-point, with the atoms held where r²SCAN left them after a search in PBEsol, and corrected for its size", "program": "VASP 6.6.1, with our DFT code for the band gap and the permittivities, and pydefect 0.10.1 for the correction", "known_error": "Twenty donors' levels were 0.13 eV from measured ones on average, but the eight deeper than 0.1 eV were 0.3 off and the worst 1.2."}, "notes": ["Only the nearest neighbours are listed, so longer bonds may be left out.", "The remaining notes are on the crystal's structure and ground state.", "The gap in r²SCAN is typically 20 to 30% too narrow, by our tests."], "caution": "Some of these results are doubtful; see the notes after them.", "structure": {"cell": {"a": 6.575, "b": 7.316, "c": 11.135, "beta": 124.07}, "sites": [["Ca", "4e", 0.2134, 0.1193, 0.2525], ["P", "4e", 0.1351, 0.6087, 0.0659], ["S", "4e", 0.0797, 0.1937, 0.9324], ["S", "4e", 0.2748, 0.6933, 0.9531], ["S", "4e", 0.3832, 0.0067, 0.7592]], "relaxed_in": "r²SCAN", "starting_structure": "a calculated one from the Materials Project"}, "values": {"host_band_gap_eV": 4.22, "stable_charges": [1, -1], "transition_levels": [{"charges": "+1/-1", "above_valence_band_eV": 1.95, "below_conduction_band_eV": 2.27}]}, "ground_state": {"method": "r²SCAN", "program": "our DFT code", "energy_above_hull_meV_per_atom": 0, "magnetic_order": "none"}, "notes_on_the_results": {"notes": ["Charges from +1 to −1 were calculated, in a supercell of 60 atoms whose images lie 9.8 Å apart. There, at one mean-value k-point, away from Γ, VASP relaxed eleven defect structures with PBEsol, and then, with r²SCAN, the best at each charge that the defect held. A relaxation stops, often at its first step in the second functional, once it is predicted to gain under 4 meV more in the first or 8 meV in the second, and that gain is counted. One that runs out of steps may have up to 50 meV left. The size correction (after Kumagai and Oba) uses a static permittivity of 8.8 to 11.6 by axis. Of three sites it is on the one that is lowest at a charge of +1, by 0.07 and 0.07 eV in PBEsol. Its other charges were started only there, and on another site its levels may differ.", "VASP then ran HSE06 on four of the defect's structures and on the perfect cell, with the atoms held. Those are the states that were stable in r²SCAN or might become so, and the hybrid hasn't tested any other charge. The valence-band top is the perfect cell's highest level, moved by r²SCAN's step from its k-point to the true top, and the gap of 4.2 eV is HSE06's by our DFT code.", "As the Fermi level rises through the gap, the defect's charge goes from +1 to −1. (+1/−1) lies 1.95 eV above the valence-band top and 2.27 eV below the conduction-band bottom. It takes more than one electron at once (negative U), and there the charge 0 lies 0.33 eV higher.", "Counting from the valence-band top, the study from r²SCAN's energies, in the same gap, has (+1/−1) at 1.89 eV.", "At a charge of +1, it has 1 P at 1.65 Å, where S had 1 P at 2.03 Å, and lies 0.6 Å off the site. At a charge of −1, it has 2 Ca at 2.13 to 2.17 Å, where S had 1 P at 2.03 Å (of which 1 P is now 2.95 Å away), and lies 1.2 Å off the site, and one Ca atom has moved 0.7 Å towards the defect's site.", "HSE06 often makes so wide a gap too narrow, by a few tenths of an eV or, in the widest, by over 2 eV, so levels may lie further from one edge or both than is given, and one just inside the true gap may be missed."]}, "run_times": {"this_property": ["Our DFT code, r²SCAN single point (20 atoms, 24 k-points): 10 s on 4 vCPUs (AMD EPYC).", "Our DFT code, HSE06 single point with band energies (20 atoms, 12 k-points, bands at 3 k-points): 85 s on 16 vCPUs (AMD EPYC).", "Our DFT code, r²SCAN single point with band energies (20 atoms, 54 k-points, bands at 4 k-points): 8 s on 16 vCPUs (AMD EPYC).", "Our DFT code, r²SCAN DFPT Γ-point phonons, permittivity and Born charges with their ground state (20 atoms, 24 k-points, further k-points of its own for the field's response): 45 s on 16 vCPUs (AMD EPYC).", "pydefect, finite-size charge corrections, 38 runs: 2 to 3 s each on 4 vCPUs, summing to 80 s.", "Its runs, timed or not, include those on the perfect crystal, and the semilocal search for the defect's structures."]}}